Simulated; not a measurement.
{"film": "MoSi2", "face": "tetragonal MoSi₂(112)", "precursor": "MoBr4", "co_reactants": ["Si2H6"], "about": "A calculated cycle of thermal atomic layer deposition (ALD), in growth on one face of the film itself, so it says nothing of nucleation on another material. Its values are calculated, and use a measurement only where they say so. The precursor and the process may never have been tried, and volatility wasn't calculated. * marks an adsorbed species, (g) a gas and (s) a solid. Formulas show which atoms are joined, and no multiple bonds.", "caveat": "In rev-vdW-DF2's tests of this slab with Cl, CO and an adatom, a finer k-mesh than the energies' moved an energy of adsorption by up to 0.02 eV (1.8%), a wider cell (where the site was the same) by 0.03 eV (2.3%), and more held layers by 0.09 eV (7.4%), where the percentages are of those energies' mean size. Its outer atoms shift off their symmetric places, in patterns that lie within 0.02 eV a cell of one another. The film is taken to be this form of the crystal, though it may grow in another, or be amorphous.", "series": ["Thermal ALD on tetragonal MoSi₂(112) with Si2H6, in which the metal's precursor changes", "Thermal ALD on tetragonal MoSi₂(112) from MoBr4, in which the co-reactant changes", "Thermal ALD from MoBr4 and Si2H6, in which the film or its face changes"], "conditions": "MoBr4 at 10 Pa for 2 s, then Si2H6 at 100 Pa for 10 s, each followed by 5 s in vacuum.", "method": {"slab": "The slab was cut from the crystal at rev-vdW-DF2's lattice (a = 3.215, c = 7.867 Å), and is 8.3 Å thick, with its lowest 57% of atoms held and Si outermost. In rev-vdW-DF2 it had the lowest surface energy of 19 endings of 9 low-index faces that aren't polar, each in its smallest cell, at chemical potentials midway between those of the film's equilibria with its two neighbouring solids.", "dft": "Plane-wave PAW DFT in our DFT code. Each adsorbed fragment and each step was calculated alone on a slab about 11 to 14 Å wide. Learned potentials proposed poses and paths, and rev-vdW-DF2 gave the structures and the adsorbates' harmonic vibrations. r²SCAN+rVV10, optB88-vdW and RPBE are single points on those. optB88-vdW is close kin to rev-vdW-DF2, so their agreement shows little. RPBE has no dispersion, and can leave a molecule unbound on those structures, which acts as a false barrier to its landing, so its kinetics means little for bulky precursors.", "network": "The steps were listed by rule: the loss of each ligand, the scissions of small fragments, chosen transfers of H and of ligands, and the ways to volatile products. A step outside that list may be faster. A metal complex or silane that any of our cycles doses is taken only in the pose in which it lands, even where a step makes it on the face. Some have a form that is lower by 0.2 to about 2 eV, so such a step can be far too slow.", "rates": "Harmonic transition-state theory, on the adsorbates' own modes less a saddle's lowest, with those under 50 cm⁻¹ raised to that, and ideal gases with their full entropy. There's no tunnelling, and equivalent paths count once. Diffusion and a molecule's landing in its adsorbed state are assumed to have no barrier. An atom joins or leaves a solid, with no barrier, as a bare adatom. On a flat face a lone one usually lies well above the solid, so the last ligand may leave more easily at a real step or island. A metal atom can also do so with one of the face's O, as at a kink, and in a further run with one halogen. Either can give etching, which may or may not be real. Where DFT's layers of a compound film's own elements, or of Al or Zn, gather into islands, atoms also pass straight between those and the solids, which can speed etching as well as growth, though a step's values are a lone adatom's. Other atoms first have to leave theirs.", "simulation": "Our own mean-field rate equations, with 15 sites a nm² and nothing fitted to measurements, ran from the clean face for up to 100 cycles. Residues can go on building up for thousands, so even a growth that isn't marked as still changing may later fall, or stop. By-products never return, one with a metal, Si or B but no C or H leaves no faster than its vapour pressure in that functional allows (where it isn't also a reactant, and the calculated solids and 100 Pa of O2 can make it up; RPBE's is often many powers of ten above the others', and can give false etching), and the face keeps its structure. In a cycle, residues stay on top and block the face, and a solid that their chemical potentials favour is only noted. The precursor was also run by itself, on the steps that all its cycles on this face share, and once more with its metal's carbides, nitrides, oxides and phosphides free to grow and one atomic layer of the film within reach. Any carbon of its own can also become graphite, with no barrier, in a third such run, and in no other. In those three its own O, and its N except on a nitride, are crowded as its other fragments are. No other solid has a surface of its own, so the model can miss the growth of an oxide that ends a real window. The cycles ended sooner only where they repeated exactly, or were very slow to integrate. Any others are marked as still changing if their deposit varied by over 5% plus 0.005 atoms a nm² in the last 30, unless they swing. A swing's mean can depend on the time steps. The metal and each calculated compound of the film's two elements can grow, with no barrier to nucleation or to mixing, though a bare metal atom reaches a compound only through its pure solid, and one atomic layer of the earlier film can react in each cycle, or in the whole of a reactant's run by itself. Many windows rest on that depth. Si or B that nothing takes up stays adsorbed, so its dose limits itself by assumption. Bare foreign adatoms that are under 1e-20 a site name no solid, unless the face also holds islands of them, or bare carbon chains.", "crowding": "A fragment's binding weakens as in DFT's layers of it, or of one with the same two or more atoms other than H, and steeply beyond the densest, which a small cell can make too sharp for a large ligand. Any other, and NH3, is raised by the layer's spreading pressure times its van der Waals footprint, and if it's volatile by at most its binding. Any attraction in DFT's layers is left out, unless single atoms gather into islands. A gas with a calculated vapour pressure counts as volatile above 1e-4 Pa, a sharp switch that can itself start or stop the growth. Only this cycle's own layers lend their curves, so another cycle on this face may crowd the same fragment differently. A molecule that may lie on top of the layer takes almost no room, so one that evaporates slowly can pile up past a layer. A metal complex's saddle is raised as its reactants are, and any other by the mean of its two sides. There are no hydrogen bonds between unlike species, so NH3 and H2O are hindered too much. In 5678 of our rev-vdW-DF2 calculations of a fragment or a saddle in a layer of another, made after this rule was chosen, the mean rise was 0.52 eV, and 0.80 eV by this rule, whose mean error was 0.50 eV (77% of the rises' mean size). 40% of those layers were of O, CO, Cl or F, and 75% on pure metals. A full layer can jam, since a step's products need their whole size in it, which can give a false lack of growth. Growth can be very sensitive to those sizes: making one residue 7% smaller cut one cycle's a hundredfold, and giving fragments that differ only in H their own sizes, in place of one, moved some onsets by over 200 K, in several functionals alike. The model also assumes that H crowds only H, that bare metal atoms crowd only each other, that a co-reactant's own O, N, halogen, Si, B, Al or Zn species crowd only each other (but for O beside a halide or oxide precursor), and that all the rest crowd each other. In DFT's layers those groups do crowd each other. The assumption stands in for a real layer's defects and for reactions on top of it, so the groups' amounts can add up to more than a real face holds. One further run has a single group."}, "checks_against_measurements": ["This model missed our pass mark against published processes (70% of each outcome right, and temperatures within 50 K, better than guessing their median and 75% in order). So did an earlier version, whose cases guided its changes. It ran at its own doses, on flat faces, and is fitted to no case, but wasn't built blind to any. Growth counted, self-limited or not, at any temperature that the paper tried, unless one foreign solid stayed favoured. The figures are rev-vdW-DF2's. Its new cases are too few for a pass. Of 6 processes that grew the metal, it grew it in 3, but all of those are just old cases with one more dose. In 6 that grew an oxide or a nitride, it grew no metal, but nothing else either. For 7 precursors, its temperatures of decomposition were a mean 219 K from the published ones (42% of the absolute temperature; +162 K with its sign), or 120 K (23%; +40 K) if their carbon can become graphite, against 85 K for guessing their median. Many of the published ones are only upper bounds, and one is disputed. On the old cases, which are no test of the changes, it grew the metal in 19 of the 24 that did (RPBE in 4, and rev-vdW-DF2 in 2 if every adsorbate crowds every other), and wrongly in 3 of the 11 that didn't. It was off by 78 K (16%; +58 K) in 18 lowest reported temperatures of growth, against 47 K for guessing, and by 267 K (50%; +255 K) in 8 of decomposition, or 126 K (24%; +37 K) with graphite, against 86 K. Temperatures outside 50 to 650 °C count as those ends, and without graphite 9 of the 15 precursors didn't decompose below 650 °C. Most of the processes that grew the metal burn the ligands of Ru, Rh or Ir, and none confirms the model's growth from a chloride, or of a silicide or an aluminide.", "Against the tabulated enthalpies of 26 whole reactions of 12 precursors (halides, carbonyls and RuO₄), for each molecule of precursor, the mean absolute error was 1.57 eV (47% of the mean size) in rev-vdW-DF2, 1.59 (47%) in r²SCAN+rVV10, 1.94 (57%) in optB88-vdW and 1.76 (52%) in RPBE. Every one was too far uphill in every method, so the methods' spread doesn't show this error. VASP repeated three of them in all but RPBE, and was a further 0.05 to 0.36 eV uphill (2% to 13% of the error). In rev-vdW-DF2, 93 differences between them of over 0.3 eV (5.1 on average) were 15% off, and 95% had the right sign. So rev-vdW-DF2 missed our pass mark (0.5 eV and 15%). For 3 that burn two precursors' ligands, the mean absolute error was 5.53 eV (8.9% of the mean size) in rev-vdW-DF2, 4.46 (7.1%) in r²SCAN+rVV10, 5.67 (9.1%) in optB88-vdW and 4.88 (7.8%) in RPBE. So rev-vdW-DF2 missed our pass mark (the same).", "Against 15 barriers of small molecules on Ru, Rh, Ir and NiAl, derived from measurements (three are those of functionals that match molecular beams, one of them RPBE), the mean absolute error was 0.41 eV (46% of the mean size) in rev-vdW-DF2, 0.50 (55%) in r²SCAN+rVV10, 0.35 (39%) in optB88-vdW and 0.16 (18%) in RPBE. On average rev-vdW-DF2 put the 7 from the gas 0.56 eV (77%) too low, the 5 splittings on the surface 0.29 eV (31%) too low and the 3 recombinations 0.28 eV (22%) too high. In rev-vdW-DF2, 29 differences between them of over 0.2 eV (0.87 on average) were 58% off, and 86% had the right sign. So rev-vdW-DF2 missed our pass mark (0.2 eV and 25%, with differences under 50% off and 85% right in sign). RPBE met it. Trends between faces are barely tested. No measured case had a halogen, a precursor or a large ligand, or was on Mo or a silicide.", "Against 9 binding energies of H, O and small molecules on Ru, Rh and Ir, derived from measurements, the mean absolute error was 0.33 eV (29% of the mean size) in rev-vdW-DF2, 0.49 (43%) in r²SCAN+rVV10, 0.33 (29%) in optB88-vdW and 0.29 (25%) in RPBE. In rev-vdW-DF2, all of them were too strong. RPBE's error is mostly that of NH₃ and two alkanes, which it binds too weakly or not at all. In rev-vdW-DF2, 7 differences between them of over 0.2 eV (0.61 on average) were 25% off, and 100% had the right sign. So rev-vdW-DF2 missed our pass mark (0.2 eV and 25%, with differences under 50% off and 85% right in sign). Trends between faces are barely tested. No measured case had a halogen, a precursor or a large ligand, or was on Mo or a compound."], "this_network": {"fragments": 27, "steps": {"with a saddle": 34, "with an estimated top": 3}, "layers": 6}, "how_steps_are_given": "Each functional's list is the reaction energy and the barrier (electronic, in eV), and log10 of the rate constant per second at 200, 300 and 400 °C. All are for the bare face, and count from reactants that lie apart, so crowding changes them. A rate is the constant times each reactant's coverage, and a landing's is for one site at its dose's pressure. The bonds and the prefactor are rev-vdW-DF2's, and the prefactor goes with the electronic barrier at 300 °C. The lists of fastest steps rank only scissions, chosen transfers and desorption, and not additions or most other reverse steps, which may be faster.", "cycle": {"simulation": "rev-vdW-DF2's at 325 °C", "outcome": "self-limited growth; a dose converts or removes nearly all of the main solid within reach, so the amounts may depend on that assumed depth", "its last cycle's balance for each Mo atom, to two figures, without traces but with side reactions, which an endless supply of gas can make huge": "MoBr4(g) + 1.6 Si2H6(g) → MoSi2(s) + 0.22 SiBr4(g) + 1.1 SiBr2(g) + 4.5 H2(g) + 0.92 HBr(g)", "route": "One closed route along that cycle's net flows, for one unit of MoSi2. Others run beside it, so its net reaction needn't be the balance.", "net": {"reaction": "MoBr4(g) + 2 Si2H6(g) → MoSi2(s) + 2 SiBr2(g) + 6 H2(g)", "electronic energy, and free energy at 200, 300 and 400 °C with each gas at 1 bar, in eV": {"rev-vdW-DF2": [-1.65, -4.5, -5.03, -5.56], "r²SCAN+rVV10": [-0.75, -3.6, -4.13, -4.66], "optB88-vdW": [-1.01, -3.86, -4.39, -4.92], "RPBE": [-0.86, -3.71, -4.24, -4.77]}, "agreement": "The functionals agree on the sign at 300 °C, where they differ by up to 0.90 eV, or 20% of its mean size.", "by_other_methods": {"about": "Enthalpy at 298 K, partly from measurement. The gases and the solid's free atoms are in each method, in Gaussians, with rev-vdW-DF2's vibrations. The atoms condense by their elements' measured enthalpies of sublimation (CRC Handbook, 2000), and a compound forms from its elements in rev-vdW-DF2. It has no spin–orbit coupling, whose lowering of a heavy atom would put deposition further downhill. No rate or simulation uses it. Against the tabulated enthalpies of 12 reductions of gaseous halides and oxides by H₂, the mean absolute error was 0.46 eV (20% of the mean size) in ωB97M-V, 0.55 (23%) in ωB97M(2) and 0.35 (15%) in CCSD(T). So ωB97M-V missed our pass mark (0.5 eV and 15%). On the 26 reactions by which the slabs' methods were checked, the mean absolute error was 0.72 eV (21% of the mean size) in ωB97M-V, 0.85 (25%) in ωB97M(2) and 0.32 (9.4%) in CCSD(T). On the 3 that burn ligands, the mean absolute error was 1.68 eV (2.7% of the mean size) in ωB97M-V, 1.68 (2.7%) in ωB97M(2) and 0.32 (2.1%) in CCSD(T) (on the 1 that gave a value). No scored case had Rh or Ir.", "enthalpy_at_25_°C_eV": {"CCSD(T)": -2.51, "ωB97M-V": -2.6, "ωB97M(2)": -2.14}}}, "doses": [{"dose": "MoBr4", "sum": "MoBr4(g) + 7/3 Si* → 1/3 Mo3Si(s) + 2 SiBr2(g)", "steps": [{"step": "MoBr4(g) → MoBr4*", "rev-vdW-DF2": [-2.99, 0.0, 3.6, 3.6, 3.5], "r²SCAN+rVV10": [-3.01, 0.0, 3.6, 3.6, 3.5], "optB88-vdW": [-2.96, 0.0, 3.6, 3.6, 3.5], "RPBE": [-1.37, 0.0, 3.6, 3.6, 3.5]}, {"step": "MoBr4* → MoBr3* + Br*, with no saddle by assumption", "note": "Many starts of MoBr4* fell apart as they relaxed on the learned potential PET-MAD, so the simulation lets it split and rejoin with no saddle, beside any path that has one. DFT didn't test that.", "reaction_energy_eV": {"rev-vdW-DF2": -2.04, "r²SCAN+rVV10": -2.07, "optB88-vdW": -1.9, "RPBE": -2.21}}, {"step": "MoBr3* → MoBr2* + Br*", "rev-vdW-DF2": [-0.36, 0.08, 11.5, 11.6, 11.7], "r²SCAN+rVV10": [-0.48, 0.08, 11.5, 11.6, 11.7], "optB88-vdW": [0.07, 11.5, 11.6, 11.7], "RPBE": [-0.57, 0.06, 11.6, 11.8, 11.8], "bonds_at_the_saddle": "Mo–Br 2.92 Å", "log10_prefactor": 12.3}, {"step": "MoBr2* → MoBr* + Br*", "rev-vdW-DF2": [-0.04, 0.53, 7.0, 8.0, 8.7], "r²SCAN+rVV10": [0.02, 0.64, 5.8, 7.0, 7.8], "optB88-vdW": [-0.09, 0.51, 7.2, 8.2, 8.8], "RPBE": [-0.21, 0.52, 7.1, 8.0, 8.7], "bonds_at_the_saddle": "Mo–Br 3.16 Å", "log10_prefactor": 12.6}, {"step": "MoBr* → Mo* + Br*", "rev-vdW-DF2": [0.69, 0.91, 2.7, 4.4, 5.6], "r²SCAN+rVV10": [0.7, 1.0, 1.8, 3.6, 4.9], "optB88-vdW": [0.69, 0.92, 2.7, 4.4, 5.6], "RPBE": [0.68, 0.97, 2.1, 3.9, 5.2], "bonds_at_the_saddle": "Mo–Br 3.28 Å", "log10_prefactor": 12.4}, {"step": "Mo* → Mo(s)", "reaction_energy_eV": {"rev-vdW-DF2": -0.7, "r²SCAN+rVV10": -0.64, "optB88-vdW": -0.71, "RPBE": -0.48}}, {"step": "1/2 Mo(s) + Si* → 1/2 MoSi2(s)", "times": "2", "reaction_energy_eV": {"rev-vdW-DF2": -0.72, "r²SCAN+rVV10": -0.85, "optB88-vdW": -0.66, "RPBE": -0.72}}, {"step": "5/7 MoSi2(s) → 1/7 Mo5Si3(s) + Si*", "times": "7/5", "reaction_energy_eV": {"rev-vdW-DF2": 0.59, "r²SCAN+rVV10": 0.69, "optB88-vdW": 0.53, "RPBE": 0.58}}, {"step": "3/4 Mo5Si3(s) → 5/4 Mo3Si(s) + Si*", "times": "4/15", "reaction_energy_eV": {"rev-vdW-DF2": 0.75, "r²SCAN+rVV10": 0.87, "optB88-vdW": 0.73, "RPBE": 0.77}}, {"step": "Br* + Si* → SiBr*", "times": "2", "rev-vdW-DF2": [0.58, 0.79, 3.5, 5.0, 6.0], "r²SCAN+rVV10": [0.55, 0.84, 3.0, 4.6, 5.7], "optB88-vdW": [0.6, 0.75, 4.0, 5.4, 6.4], "RPBE": [0.61, 0.86, 2.8, 4.4, 5.5], "bonds_at_the_saddle": "Si–Br 2.42 Å", "log10_prefactor": 11.9}, {"step": "SiBr* + Br* → SiBr2*", "times": "2", "rev-vdW-DF2": [0.3, 0.46, 7.1, 8.0, 8.6], "r²SCAN+rVV10": [0.35, 0.57, 5.9, 7.0, 7.7], "optB88-vdW": [0.22, 0.4, 7.7, 8.4, 9.0], "RPBE": [0.43, 0.6, 5.5, 6.7, 7.5], "bonds_at_the_saddle": "Br–Si 2.45 Å", "log10_prefactor": 12.0}, {"step": "SiBr2* → SiBr2(g)", "times": "2", "rev-vdW-DF2": [2.22, 2.22, -5.4, -1.5, 1.2], "r²SCAN+rVV10": [2.57, 2.57, -9.2, -4.7, -1.5], "optB88-vdW": [2.19, 2.19, -5.2, -1.3, 1.4], "RPBE": [1.41, 1.41, 3.1, 5.5, 7.2], "log10_prefactor": 18.0}]}, {"dose": "Si2H6", "sum": "1/3 Mo3Si(s) + 2 Si2H6(g) → MoSi2(s) + 6 H2(g) + 7/3 Si*", "steps": [{"step": "Si2H6(g) → Si2H6*", "times": "2", "rev-vdW-DF2": [-0.39, 0.0, 5.0, 5.0, 4.9], "r²SCAN+rVV10": [0.0, 5.0, 5.0, 4.9], "optB88-vdW": [-0.46, 0.0, 5.0, 5.0, 4.9], "RPBE": [0.21, 0.21, 0.2, 0.8, 1.3]}, {"step": "Si2H6* → SiH3SiH2* + H*", "times": "2", "rev-vdW-DF2": [-1.16, 0.42, 8.3, 8.9, 9.4], "r²SCAN+rVV10": [-1.33, 0.43, 8.2, 8.8, 9.3], "optB88-vdW": [-1.14, 0.5, 7.4, 8.2, 8.8], "RPBE": [-1.17, 0.47, 7.7, 8.4, 9.0], "bonds_at_the_saddle": "Si–H 1.65 Å", "log10_prefactor": 12.6}, {"step": "SiH3SiH2* → SiH2* + SiH3*", "times": "2", "rev-vdW-DF2": [-0.49, 0.59, 6.3, 7.4, 8.2], "r²SCAN+rVV10": [-0.58, 0.6, 6.2, 7.3, 8.1], "optB88-vdW": [-0.42, 0.65, 5.6, 6.8, 7.7], "RPBE": [0.7, 5.2, 6.5, 7.4], "bonds_at_the_saddle": "Si–Si 2.40 Å", "log10_prefactor": 12.6}, {"step": "SiH3* → SiH2* + H*", "times": "2", "rev-vdW-DF2": [-0.35, 0.28, 8.9, 9.3, 9.6], "r²SCAN+rVV10": [-0.47, 0.24, 9.2, 9.6, 9.9], "optB88-vdW": [-0.28, 0.4, 7.5, 8.2, 8.7], "RPBE": [-0.2, 0.49, 6.6, 7.4, 8.0], "bonds_at_the_saddle": "Si–H 1.99 Å", "log10_prefactor": 11.7}, {"step": "SiH2* → SiH* + H*", "times": "4", "rev-vdW-DF2": [-0.22, 0.57, 6.9, 7.9, 8.6], "r²SCAN+rVV10": [-0.29, 0.65, 6.1, 7.3, 8.1], "optB88-vdW": [-0.13, 0.63, 6.4, 7.4, 8.2], "RPBE": [-0.25, 0.64, 6.2, 7.3, 8.1], "bonds_at_the_saddle": "Si–H 2.00 Å", "log10_prefactor": 13.0}, {"step": "SiH* → Si* + H*", "times": "4", "rev-vdW-DF2": [-0.4, 0.44, 8.8, 9.6, 10.1], "r²SCAN+rVV10": [-0.34, 0.53, 7.9, 8.8, 9.5], "optB88-vdW": [-0.42, 0.46, 8.6, 9.4, 10.0], "RPBE": [-0.44, 0.44, 8.8, 9.6, 10.1], "bonds_at_the_saddle": "Si–H 1.57 Å", "log10_prefactor": 13.4}, {"step": "1/5 Mo3Si(s) + Si* → 3/5 MoSi2(s)", "times": "5/3", "reaction_energy_eV": {"rev-vdW-DF2": -0.61, "r²SCAN+rVV10": -0.72, "optB88-vdW": -0.56, "RPBE": -0.61}}, {"step": "2 H* → H2*", "times": "6", "rev-vdW-DF2": [0.98, 1.68, -3.9, -0.9, 1.2], "r²SCAN+rVV10": [1.19, 1.86, -5.8, -2.5, -0.1], "optB88-vdW": [1.0, 1.76, -4.7, -1.6, 0.6], "RPBE": [0.97, 1.75, -4.6, -1.5, 0.7], "bonds_at_the_saddle": "H–H 0.95 Å", "log10_prefactor": 13.8}, {"step": "H2* → H2(g)", "times": "6", "rev-vdW-DF2": [0.06, 0.06, 11.5, 11.4, 11.4], "r²SCAN+rVV10": [0.06, 0.06, 11.5, 11.5, 11.4], "optB88-vdW": [0.08, 0.08, 11.3, 11.3, 11.2], "RPBE": [-0.02, 0.0, 12.3, 12.1, 12.0], "log10_prefactor": 12.0}]}]}, "competing_reactions": {"fastest_steps_of_each_reactant_and_ligand": {"MoBr4*": [{"step": "MoBr4* → MoBr3* + Br*", "rev-vdW-DF2": [-2.04, 0.05, 12.0, 12.1, 12.2], "r²SCAN+rVV10": [-2.07, 0.04, 12.2, 12.2, 12.3], "optB88-vdW": [-1.9, 0.04, 12.1, 12.2, 12.3], "RPBE": [-2.21, 0.0, 13.0, 12.9, 12.8], "bonds_at_the_saddle": "Mo–Br 3.20 Å", "log10_prefactor": 12.6}, {"step": "MoBr4* + SiH3* → MoBr3* + SiH3Br*", "note": "Its top isn't a converged saddle, but is held where a learned potential's was.", "rev-vdW-DF2": [-0.82, 7.2, 7.9, 8.3], "r²SCAN+rVV10": [-0.73, 0.32, 7.8, 8.4, 8.8], "optB88-vdW": [-0.69, 0.47, 6.2, 7.0, 7.6], "RPBE": [0.52, 5.7, 6.6, 7.2], "log10_prefactor": 11.2}, {"step": "MoBr4* + Si* → MoBr3* + SiBr*", "rev-vdW-DF2": [-1.46, 2.3, 4.1, 5.3], "r²SCAN+rVV10": [-1.52, 1.28, -1.2, 1.2, 2.8], "optB88-vdW": [-1.3, 0.88, 3.0, 4.7, 5.8], "RPBE": [-1.6, 1.01, 1.6, 3.5, 4.8], "bonds_at_the_saddle": "Mo–Br 3.08 Å, Br–Si 2.42 Å", "log10_prefactor": 12.4}, {"step": "MoBr4* → MoBr4(g)", "rev-vdW-DF2": [2.99, 2.99, -13.0, -7.7, -3.9], "r²SCAN+rVV10": [3.01, 3.01, -13.3, -7.9, -4.1], "optB88-vdW": [2.96, 2.96, -12.8, -7.5, -3.8], "RPBE": [1.37, 1.37, 4.2, 6.6, 8.2], "log10_prefactor": 18.6}], "Si2H6*": [{"step": "Si2H6* → Si2H6(g)", "rev-vdW-DF2": [0.39, 0.39, 11.4, 12.0, 12.3], "r²SCAN+rVV10": [11.6, 12.1, 12.4], "optB88-vdW": [0.46, 0.46, 10.7, 11.3, 11.8], "RPBE": [-0.21, 0.0, 13.0, 13.1, 13.1], "log10_prefactor": 15.4}, {"step": "Si2H6* → SiH3SiH2* + H*", "values": "as above"}, {"step": "Si2H6* → 2 SiH3*", "note": "Its top is the highest of several saddles.", "rev-vdW-DF2": [-1.29, 0.57, 6.0, 7.0, 7.7], "r²SCAN+rVV10": [-1.45, 0.52, 6.5, 7.4, 8.1], "optB88-vdW": [-1.28, 0.67, 5.0, 6.2, 7.0], "RPBE": [-1.35, 0.73, 4.2, 5.6, 6.5], "bonds_at_the_saddle": "Si–Si 2.58 Å", "log10_prefactor": 12.0}]}, "the_precursor_alone": {"about": "One dose and purge of the precursor on the clean face at 400 °C, in rev-vdW-DF2's simulation.", "gases_given_off_less_taken_up_per_nm2": {"MoBr4(g)": -9.0, "SiBr4(g)": 5.1, "SiBr2(g)": 4.1, "MoBr3(g)": 0.0091, "Br(g)": 0.008}, "left_on_each_nm2": {"MoBr2*": 2.0, "MoBr3*": 1.1, "MoBr*": 0.23, "Br*": 0.063}, "one_of_its_routes": "3/20 MoSi2(s) + MoBr4(g) → 1/20 Mo3Si(s) + MoBr3* + 1/4 SiBr4(g)", "steps": [{"step": "MoBr4(g) → MoBr4*", "values": "as above"}, {"step": "MoBr4* → MoBr3* + Br*, with no saddle by assumption", "values": "as above"}, {"step": "5/7 MoSi2(s) → 1/7 Mo5Si3(s) + Si*", "times": "0.21", "values": "as above"}, {"step": "3/4 Mo5Si3(s) → 5/4 Mo3Si(s) + Si*", "times": "0.04", "values": "as above"}, {"step": "Br* + Si* → SiBr*", "times": "1/4", "values": "as above"}, {"step": "SiBr* + Br* → SiBr2*", "times": "1/4", "values": "as above"}, {"step": "SiBr2* + Br* → SiBr3*", "times": "1/4", "rev-vdW-DF2": [0.42, 0.52, 6.4, 7.4, 8.1], "r²SCAN+rVV10": [0.46, 0.63, 5.3, 6.4, 7.3], "optB88-vdW": [0.36, 0.58, 5.8, 6.9, 7.6], "RPBE": [0.25, 0.7, 4.5, 5.8, 6.7], "bonds_at_the_saddle": "Br–Si 2.42 Å", "log10_prefactor": 11.9}, {"step": "SiBr3* + Br* → SiBr4*", "times": "1/4", "rev-vdW-DF2": [1.61, 1.98, -7.9, -4.2, -1.6], "r²SCAN+rVV10": [1.72, 2.33, -11.6, -7.3, -4.2], "optB88-vdW": [1.63, 2.0, -8.0, -4.3, -1.7], "RPBE": [1.53, 2.05, -8.6, -4.8, -2.2], "bonds_at_the_saddle": "Si–Br 2.29 Å", "log10_prefactor": 13.2}, {"step": "SiBr4* → SiBr4(g)", "times": "1/4", "rev-vdW-DF2": [0.54, 0.54, 11.5, 12.3, 12.8], "r²SCAN+rVV10": [0.56, 0.56, 11.3, 12.1, 12.7], "optB88-vdW": [0.65, 0.65, 10.3, 11.3, 12.0], "RPBE": [-0.26, 0.0, 13.0, 13.1, 13.1], "log10_prefactor": 17.0}]}, "by_thermodynamics": {"about": "Each reactant's most favourable overall reaction by itself or with the film, whatever its rate, among the calculated solids and this network's gases, by rev-vdW-DF2's free energy at 300 °C.", "MoBr4": {"reaction": "8/7 MoSi2(s) + MoBr4(g) → 3/7 Mo5Si3(s) + SiBr4(g)", "electronic energy, and free energy at 200, 300 and 400 °C with each gas at 1 bar, in eV": {"rev-vdW-DF2": [-1.67, -1.53, -1.5, -1.47], "r²SCAN+rVV10": [-1.45, -1.31, -1.28, -1.25], "optB88-vdW": [-1.63, -1.49, -1.46, -1.43], "RPBE": [-1.31, -1.17, -1.14, -1.11]}, "agreement": "The functionals agree on the sign at 300 °C, where they differ by up to 0.36 eV, or 27% of its mean size."}, "Si2H6": {"reaction": "Si2H6(g) → 2 Si(s) + 3 H2(g)", "electronic energy, and free energy at 200, 300 and 400 °C with each gas at 1 bar, in eV": {"rev-vdW-DF2": [-0.58, -1.56, -1.74, -1.92], "r²SCAN+rVV10": [-0.48, -1.46, -1.64, -1.82], "optB88-vdW": [-0.52, -1.49, -1.67, -1.86], "RPBE": [-0.12, -1.1, -1.28, -1.46]}, "agreement": "The functionals agree on the sign at 300 °C, where they differ by up to 0.46 eV, or 29% of its mean size."}}, "decomposition_in_the_gas": {"method": "Single points in Gaussian bases in our DFT code, on PBE0-D3(BJ) structures, for the single steps that a search with the learned potential OrbMol-v2 found likeliest. Saddles have transition-state theory's rates, and bonds that break without one a ceiling, from rejoining at every collision. The rates are for 10 Pa of the vapour in 100 Pa of N2, and are forward ones alone, so less is lost where the products rejoin. Surfaces, chains and routes of several steps aren't counted, and can be far faster. Against 5 measured rates of silanes' and aluminium alkyls' eliminations at high pressure, the rates were off by a mean factor of 18.1 in ωB97M-V, 19.8 in PBE0-D3(BJ) and 86.0 in r²SCAN-D4. As free-energy barriers, in ωB97M-V, 8 differences between them of over 0.2 eV (0.68 on average) were 29% off, and 100% had the right sign. So ωB97M-V missed our pass mark (tenfold, with differences under 50% off and 85% right in sign). No transition metal's rate was checked, nor the slowing at low pressure. These rates aren't in the simulation.", "MoBr4": {"fastest_at_400_°C": "MoBr4 → MoBr3 + Br", "log10 of a ceiling on the calculated channels' forward rate per second at 200, 300 and 400 °C": {"ωB97M-V": [-12.1, -7.7, -4.7], "PBE0-D3(BJ)": [-14.4, -9.6, -6.3], "r²SCAN-D4": [-16.7, -11.4, -7.8], "ωB97M(2)": [-14.8, -9.8, -6.5], "CCSD(T)": [-13.7, -9.0, -5.8]}}, "Si2H6": {"fastest_at_400_°C": "Si2H6 → SiH4 + SiH2", "doubts": ["Some of these results are doubtful; see the notes after them."], "log10 of the calculated channels' forward rate per second at 200, 300 and 400 °C": {"ωB97M-V": [-7.6, -3.8, -1.2], "PBE0-D3(BJ)": [-9.8, -5.4, -2.5], "r²SCAN-D4": [-9.9, -5.5, -2.6], "ωB97M(2)": [-8.0, -4.1, -1.5], "CCSD(T)": [-8.0, -4.1, -1.5]}, "notes_on_the_results": {"doubts": ["This molecule is one of the check's. At 327 °C and high pressure, ωB97M-V's rate for single molecules is 25 times too fast."]}}}}, "simulated_growth": {"about": "Simulated every 25 °C. Growth is the metal's atoms a nm² in the last cycle, and counts from 0.15. It's unlimited, as in chemical vapour deposition, if it's over 30 or if a dose of the precursor by itself still deposits over a quarter as much after 200 to 1,900 s of it, on the shared steps, which lack any traps or routes that this cycle's add. That deposit may then still be changing, by tenfold or more. What one reactant deposits otherwise is named at about that share, and etching is a net loss of the metal. Such rates assume an endless supply of gas. Self-limited growth needn't be saturated, since the cycle may clear the residues that stop a reactant by itself. A window is where growth is self-limited, the metal's share of the deposit is within 9 at.% of the film's, the precursor doesn't go on depositing with its residues, and no foreign solid is named. One is named only if it's favoured at the end of every dose (in unlimited growth, of the precursor's), among the elements and the incomplete set of compounds, nearly all binary, that were calculated. The face also has to hold over one atom a nm² of each of its foreign elements, even if only in whole ligands, so a solid may be favoured within a window too. Of several, the one that gains most for each of its atoms is named, though another may be more stable. All four functionals put every checked deposition from a halide, a carbonyl or RuO4 too far uphill, by about half of its enthalpy's mean size, so a lack of growth, or etching, may be false even where they agree.", "doubt": "Any metal from the precursor by itself grows at this compound face's rates, though it would soon cover the face, so such growth may be false. MoBr3 leaves as fast as its vapour pressure in the model allows at 400 °C in r²SCAN+rVV10. That rate is an upper bound, and the pressure can be several powers of ten off, so any etching, onset or end of growth there is unsure. In rev-vdW-DF2 at 250 to 400 °C a dose converts or removes nearly all of the main solid in the one layer within reach, so with a deeper reach it might go on. Near or below the simulated amounts of Si*, DFT's layers rebuild the face or react, so their saturation is unsure, and a real face may go on reacting. Whether rev-vdW-DF2 has a window rests on which adsorbates are assumed to crowd each other.", "rev-vdW-DF2": {"outcomes": {"50 to 100 °C": "no growth of MoSi2, with solid MoBr2 favoured", "125 to 200 °C": "no growth of MoSi2", "225 °C": "self-limited growth", "250 to 625 °C": "self-limited growth; a dose converts or removes nearly all of the main solid within reach, so the amounts may depend on that assumed depth", "650 °C": "unlimited growth; a dose converts or removes nearly all of the main solid within reach, so the amounts may depend on that assumed depth"}, "°C": [100, 150, 200, 250, 300, 350, 400], "Mo in a cycle": [0, 0.0089, 0.069, 4.8, 9.5, 10, 14], "Si in a cycle": [0, -0.013, 0.042, 9.6, 19, 20, 27], "Mo from the precursor alone": [0, 0, 0.009, 0, -0.025, 0, 0], "still_changing_in_the_last_cycle": "175 °C", "earlier_cycles_that_did_grow_where_the_last_doesn't,_if_ten_or_more": {"200 °C": 13}, "at_200_°C_where_the_cycles_give_no_growth": {"left_on_each_nm2": {"SiBr3*": 3.0, "MoBr3*": 2.6, "H*": 2.6, "MoBr2*": 0.27}, "most_limiting_step": "Br* + H* → HBr*, in the dose and purge of MoBr4. Its barrier on the bare face is 1.83 eV. Made ten times faster both ways, it raises the growth a few cycles later from 0.069 to 1.2, the most of 18 tried that pile up no residue. Over the last 20 of 200 more cycles the mean growth is 1.2 with that haste, and 0.069 without."}}, "r²SCAN+rVV10": {"outcomes": {"50 to 250 °C": "no growth of MoSi2", "275 to 300 °C": "self-limited growth, off the film's composition", "325 to 650 °C": "self-limited growth; a dose converts or removes nearly all of the main solid within reach, so the amounts may depend on that assumed depth"}, "°C": [100, 150, 200, 250, 300, 350, 400], "Mo in a cycle": [0, 0, 0, 0.044, 0.97, 7.1, 8.0], "Si in a cycle": [0, 0, 0, 0.019, 1.1, 14, 16], "Mo from the precursor alone": [0, 0, 0, 0, 0, 0, 0], "at_250_°C_where_the_cycles_give_no_growth": {"left_on_each_nm2": {"SiBr3*": 3.0, "H*": 2.5, "MoBr3*": 1.8, "MoBr2*": 1.3}, "most_limiting_step": "None was confirmed. Making Br* + Si* → SiBr* ten times faster both ways raises the growth a few cycles later from 0.044 to 0.089, the most of 17 tried that pile up no residue, but that gain fades. Over the last 20 of 200 more cycles the mean growth is 0.055 with that haste, and 0.041 without. No other step was followed so long."}}, "optB88-vdW": {"outcomes": {"50 to 200 °C": "no growth of MoSi2, with solid MoBr2 favoured", "225 to 250 °C": "self-limited growth, off the film's composition", "275 to 650 °C": "self-limited growth; a dose converts or removes nearly all of the main solid within reach, so the amounts may depend on that assumed depth"}, "°C": [100, 150, 200, 250, 300, 350, 400], "Mo in a cycle": [0, 0, 0.024, 1.6, 8.9, 9.8, 15], "Si in a cycle": [0, 0, 0, 1.4, 18, 20, 29], "Mo from the precursor alone": [0, 0.018, 0.0087, -0.043, 0, 0, 0], "still_changing_in_the_last_cycle": "150 °C", "at_200_°C_where_the_cycles_give_no_growth": {"left_on_each_nm2": {"SiBr3*": 3.0, "H*": 2.8, "MoBr3*": 2.6, "MoBr2*": 0.33}, "most_limiting_step": "Br* + H* → HBr*, in the dose and purge of MoBr4. Its barrier on the bare face is 1.87 eV. Made ten times faster both ways, it raises the growth a few cycles later from 0.024 to 0.051, the most of 17 tried that pile up no residue. Over the last 20 of 200 more cycles the mean growth is 0.051 with that haste, and 0.022 without."}}, "RPBE": {"outcomes": {"50 to 450 °C": "no growth of MoSi2", "475 to 525 °C": "self-limited growth, off the film's composition", "550 to 650 °C": "self-limited growth, off the film's composition; a dose converts or removes nearly all of the main solid within reach, so the amounts may depend on that assumed depth"}, "°C": [100, 150, 200, 250, 300, 350, 400], "Mo in a cycle": [0, 0, 0, 0, 0, -0.0058, -0.029], "Si in a cycle": [-0.0054, 0, 0, 0, 0, -0.012, -0.059], "Mo from the precursor alone": [0.011, -0.011, 0, -0.013, -0.038, "etches all within reach", "etches all within reach"], "at_400_°C_where_the_cycles_give_no_growth": {"left_on_each_nm2": {"MoBr*": 4.8, "Br*": 0.27, "H*": 0.15}, "most_limiting_step": "Si2H6* → SiH3SiH2* + H*, in the dose and purge of Si2H6. Its barrier on the bare face is 0.47 eV. Made ten times faster both ways, it raises the growth a few cycles later from -0.029 to 1.1, the most of 17 tried that pile up no residue. Over the last 20 of 200 more cycles the mean growth is 1.1 with that haste, and -0.029 without."}}, "rev-vdW-DF2, if every adsorbate crowds every other": {"50 to 150 °C": "no growth of MoSi2, with solid MoBr2 favoured", "175 to 425 °C": "no growth of MoSi2", "450 to 475 °C": "self-limited growth; a dose converts or removes nearly all of the main solid within reach, so the amounts may depend on that assumed depth", "500 °C": "no growth of MoSi2", "525 to 600 °C": "self-limited growth; a dose converts or removes nearly all of the main solid within reach, so the amounts may depend on that assumed depth", "625 to 650 °C": "unlimited growth; a dose converts or removes nearly all of the main solid within reach, so the amounts may depend on that assumed depth"}, "rev-vdW-DF2, if a metal atom can join or leave the film with one halogen, as at a kink": {"50 to 125 °C": "no growth of MoSi2, with solid MoBr2 favoured", "150 to 200 °C": "no growth of MoSi2", "250 to 625 °C": "self-limited growth; a dose converts or removes nearly all of the main solid within reach, so the amounts may depend on that assumed depth", "650 °C": "unlimited growth; a dose converts or removes nearly all of the main solid within reach, so the amounts may depend on that assumed depth"}}, "one_simulated_cycle": {"about": "Cycle 4 of rev-vdW-DF2's simulation at 325 °C, on each nm². Only the largest amounts are given.", "doses": [{"dose": "MoBr4", "gases_given_off_less_taken_up": {"SiBr2(g)": 9.8, "MoBr4(g)": -9.7, "SiBr4(g)": 2.1, "HBr(g)": 0.41, "SiHBr3(g)": 0.039, "H2(g)": 0.026}, "left_after_its_purge": {"MoBr3*": 2.1, "SiBr3*": 1.8, "MoBr2*": 0.89, "H*": 0.21, "Br*": 0.07}, "change_in_solids": {"MoSi2(s)": -5.0, "Mo3Si(s)": 3.6, "Mo5Si3(s)": 0.2}}, {"dose": "Si2H6", "gases_given_off_less_taken_up": {"H2(g)": 44, "Si2H6(g)": -16, "HBr(g)": 8.5, "SiBr2(g)": 0.41, "SiHBr3(g)": 0.19, "SiBr4(g)": 0.032, "SiH2Br2(g)": 0.02}, "left_after_its_purge": {"Si*": 8.0, "Br*": 3.3, "H*": 0.72}, "change_in_solids": {"MoSi2(s)": 15, "Mo3Si(s)": -3.6, "Mo5Si3(s)": -0.2}}]}, "simulated_window_up_to_400_°C": {"rev-vdW-DF2": "225 to 400 °C", "r²SCAN+rVV10": "325 to 400 °C", "optB88-vdW": "275 to 400 °C", "RPBE": "none", "agreement": "The functionals disagree on whether there is one.", "rev-vdW-DF2, if every adsorbate crowds every other": "none", "rev-vdW-DF2, if a metal atom can join or leave the film with one halogen, as at a kink": "225 to 400 °C", "caveat": "Within rev-vdW-DF2's window, a long dose of the precursor by itself favours solid MoBr2. It might go on decomposing on that solid, which the model can't show, so a real window may end far lower.", "solids_within_a_cycle": "At 325 °C rev-vdW-DF2 favours solid MoBr2 after MoBr4, by 0.10 eV an atom. The model keeps such atoms on top, for another dose to remove, so a real film may be less pure, or that solid.", "self-limited growth, without the window's other conditions": {"rev-vdW-DF2": "225 to 400 °C", "r²SCAN+rVV10": "275 to 400 °C", "optB88-vdW": "225 to 400 °C", "RPBE": "none"}}}